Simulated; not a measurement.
{"formula": "MoPt5Zn4", "space_group": "P4/mmm", "property": "optical response and colour of a metal", "method": {"name": "r²SCAN", "program": "dft", "known_error": "In our tests on 21 metals, its reflectance near 633 nm missed the measured one by 4 percentage points in the median, but by 19 to 28 in copper, TiN and AuAl₂, and in an earlier test by 38 in VN."}, "notes": ["The spectrum is that of independent particles, without local fields or spin–orbit coupling. The free electrons' damping isn't calculated, but taken as 0.1 eV. The transitions between bands are smeared by 0.1 eV, and their lifetimes, which would smooth peaks and dips, are left out.", "A reflectance is a flat surface's at normal incidence, and the colour is that of its mirror reflection in daylight. They and ε are means over polarisations. The film is free-standing and has that mean ε, and the sunlight is AM1.5G. The sphere is far smaller than the wavelength, and a value for a range is a mean over photon energy.", "The lowest plasmon is taken as the first energy at which ε₁ rises through zero with an ε₂ under 2, or under 5 if that zero is sharp."], "structure": {"cell": {"a": 2.803, "c": 18.283}, "sites": [["Mo", "1a", 0, 0, 0], ["Pt", "1d", 0.5, 0.5, 0.5], ["Pt", "2h", 0.5, 0.5, 0.1054], ["Pt", "2h", 0.5, 0.5, 0.3046], ["Zn", "2g", 0, 0, 0.2071], ["Zn", "2g", 0, 0, 0.4023]], "relaxed_in": "r²SCAN", "starting_structure": "a calculated one from the Alexandria database"}, "values": {"unscreened_plasma_energy_of_free_electrons_eV": 5.75, "least_unscreened_plasma_energy_over_polarisations_eV": 5.04, "polarisation_of_plasmon_and_onset": "across c", "lowest_plasmon_eV": null, "interband_onset_eV": null, "reflectance_percent": {"450 nm": 53, "550 nm": 62, "633 nm": 67, "650 nm": 67}, "permittivity_at_633_nm": {"ε1": -9.2, "ε2": 21}, "interband_ε2": {"0.5 eV": 71, "0.75 eV": 55, "1 eV": 50, "1.25 eV": 31, "1.5 eV": 27, "2 eV": 20, "3 eV": 12, "5 eV": 8.2}, "plasmonic_quality_−ε1/ε2_at_633_nm": 0.45, "colour_CIELAB": {"L*": 83, "a*": 0, "b*": 8, "C*": 8}, "sunlight_absorbed_by_an_opaque_piece_percent": 34, "daylight_through_a_10_nm_film_percent": 24, "width_of_hyperbolic_range_eV": 0.0, "absorption_of_a_small_sphere_in_water_um2_per_um3": {"400 to 700 nm": 17, "700 to 1350 nm": 4.0}, "mean_interband_ε2_from_800_to_2500_nm": 45}, "ground_state": {"method": "r²SCAN", "program": "dft", "energy_above_hull_meV_per_atom": 14, "magnetic_order": "none"}, "notes_on_the_results": {"notes": ["The free electrons' plasma energy is 5.75 eV (6.1 across c and 5.0 along c). The plasmon is given for light polarised across c, where the crystal conducts best. That polarisation's ε₁ first rises through zero at 1.43 eV, but with an ε₂ of 27 that is too damped to count as a plasmon. That polarisation has no plasmon up to 24 eV.", "For light polarised across c, the ε₂ of the transitions between bands is already over 1 at 0.3 eV, the lowest energy that is looked at, so no onset is given.", "At 633 nm, by axis, ε is −4.5 + 25i across c and −19 + 12i along c. Depending on the polarisation, it reflects 61% across c and 79% along c, a contrast of 19 points by the unrounded values.", "The absorption of a small sphere of it in water has no strong, clear peak between 0.5 and 5 eV, but rises to 61 μm² per μm³ by 5 eV. The sphere's plasmon needs ε₁ near −3.5 and a small ε₂.", "From 3.31 eV to 3.66 eV, ε₁ is negative for one polarisation and positive for another, and that is the widest of several such stretches. But to count as hyperbolic it has to be larger in size than ε₂ in both, and no such range is 0.05 eV wide. Within that stretch it comes nearest at 3.44 eV, where ε is −3.6 + 14i across c and 0.76 + 10i along c."]}, "run_times": {"this_property": ["r²SCAN single point with independent-particle optics (10 atoms, 484 k-points, 242-point k-mesh for the optics, 154 bands, k·p interpolation between the k-points): 1.7 min on 4 vCPUs (AMD EPYC)."]}}